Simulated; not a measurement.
{"formula": "Cs2PS4", "space_group": "P2_1/m", "property": "electric field gradients and quadrupole couplings", "method": {"name": "r²SCAN+rVV10", "program": "dft", "known_error": "In our tests on 74 crystals, 83 quadrupole couplings of various elements lay typically 10% from the measured ones, and within 25% four times in five, though small ones can be far off."}, "notes": ["The gradients are for atoms at rest. Vzz is the tensor's principal value of largest size. A coupling is the size of eQVzz/h, for the isotope's tabulated quadrupole moment Q (Stone, IAEA, INDC(NDS)-0833, 2021). A site's number counts its element's sites in the structure's order."], "caution": "Some of these results are doubtful; see the notes after them.", "values": {"sites": {"Cs1": {"Vzz_1e21_V_per_m2": 4.47, "asymmetry": 0.39, "isotope": "133Cs", "quadrupole_coupling_size_MHz": 0.371, "highest_NQR_line_MHz": 0.078}, "Cs2": {"Vzz_1e21_V_per_m2": 5.45, "asymmetry": 0.77, "isotope": "133Cs", "quadrupole_coupling_size_MHz": 0.452, "highest_NQR_line_MHz": 0.091}, "P": {"Vzz_1e21_V_per_m2": 3.02, "asymmetry": 0.77}, "S1": {"Vzz_1e21_V_per_m2": 19.1, "asymmetry": 0.06, "Vzz_axis": "towards a neighbouring P", "isotope": "33S", "quadrupole_coupling_size_MHz": 32.0, "highest_NQR_line_MHz": 16.0}, "S2": {"Vzz_1e21_V_per_m2": 19.1, "asymmetry": 0.11, "Vzz_axis": "towards a neighbouring P", "isotope": "33S", "quadrupole_coupling_size_MHz": 32.0, "highest_NQR_line_MHz": 16.0}, "S3": {"Vzz_1e21_V_per_m2": -19.2, "asymmetry": 0.86, "Vzz_axis": "at 89° to its shortest bond (to P)", "isotope": "33S", "quadrupole_coupling_size_MHz": 32.2, "highest_NQR_line_MHz": 18.0}}}, "structure": {"cell": {"a": 7.44, "b": 5.801, "c": 11.548, "beta": 100.96}, "sites": [["Cs", "2e", 0.2296, 0.25, 0.4784], ["Cs", "2e", 0.2925, 0.25, 0.9391], ["P", "2e", 0.7272, 0.25, 0.7742], ["S", "2e", 0.826, 0.25, 0.9464], ["S", "2e", 0.9258, 0.25, 0.6772], ["S", "4f", 0.4694, 0.0056, 0.2754]], "relaxed_in": "r²SCAN+rVV10", "starting_structure": "a calculated one from the Alexandria database"}, "ground_state": {"method": "r²SCAN+rVV10", "program": "dft", "energy_above_hull_meV_per_atom": 121, "magnetic_order": "none"}, "notes_on_the_results": {"notes": ["By Löwdin's projections, S1's p orbital along the axis of Vzz holds 1.17 electrons, and the two across it 1.70 each on average; S2's p orbital along the axis of Vzz holds 1.18 electrons, and the two across it 1.73 each on average; S3's p orbital along the axis of Vzz holds 1.78 electrons, and the two across it 1.32 each on average. These counts move charge from anions to cations, so they compare only between sites with like neighbours, and to about 0.03 electron. In our tests such counts followed large changes of a gradient, but not always those of about 10%.", "At Cs1, Cs2 and P, a coarser mesh of k-points may change the gradient by up to a quarter, or by 0.04 × 10²¹ V/m² where it is small.", "Where the asymmetry is near 1, Vzz's sign and axis say little.", "The remaining notes are on the crystal's structure and ground state.", "The crystal's relaxation moved far from the starting structure."]}, "run_times": {"this_property": ["r²SCAN+rVV10 single point with electric field gradients, 2 runs (14 atoms): 13 s (210 k-points) and 20 s (432 k-points) on 16 vCPUs (Intel Xeon).", "r²SCAN+rVV10 single point (14 atoms, 210 k-points): 25 s on 16 vCPUs (Intel Xeon).", "Together these used 15 vCPU-minutes."]}}